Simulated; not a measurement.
{"formula": "WB", "space_group": "I4_1/amd", "property": "surface energy and work function", "of": {"face": "(0 0 1)", "termination": "B, with W at 0.69 Å beneath it as cut"}, "method": {"name": "r²SCAN on a slab", "program": "dft", "known_error": "In our r²SCAN tests, work functions were 0.2 eV too low on average and up to 0.7 (37 faces of 16 crystals), and five elements' mean surface energies within 21% of measurement; compounds' are untested."}, "notes": ["The surface stress is rough: in our test on one face of a metal, it went from 0.8 to 1.9 N/m with the mesh and the thickness.", "The cut breaks 40.8 W–B (2.34 Å), 20.4 B–B (1.89 Å) and 20.4 W–W (2.89 Å) bonds per nm², for the two new faces together.", "The slab is bare and stoichiometric. A learned potential (PET-OMat) chose its cut and starting positions, from which r²SCAN relaxed it. A reconstruction may have been missed, and no other thickness was tried.", "The values leave out spin–orbit coupling."], "structure": {"origin_choice": 2, "cell": {"a": 3.129, "c": 16.891}, "sites": [["W", "8e", 0, 0.25, 0.0719], ["B", "8e", 0, 0.25, 0.2188]], "relaxed_in": "r²SCAN", "starting_structure": "a measured one from the Crystallography Open Database", "slab": {"atoms": 16, "thickness_A": 16.9, "surface_cell": {"a": 3.13, "b": 3.13, "gamma": 90.0}}}, "values": {"surface_energy_J_per_m2": 2.72, "work_function_eV": 4.56, "tensile_surface_stress_averaged_over_directions_N_per_m": 5.1, "outer_atoms_move_out_from_slab_middle_A": {"B": -0.22}}, "ground_state": {"method": "r²SCAN", "program": "dft", "energy_above_hull_meV_per_atom": 0, "magnetic_order": "none"}, "run_times": {"this_property": ["The learned potential PET-OMat, screening and relaxations of candidate slabs, 4 runs (at most 112 atoms): from 21 s (1 face) to 2.6 min (12 faces) on 16 vCPUs, summing to 4.6 min.", "r²SCAN relaxation in a fixed cell, 4 runs (cell with vacuum): from 42 s (16 atoms, 144 k-points, 6 steps) to 11 min (64 atoms, 30 k-points, 5 steps) on 16 vCPUs (AMD EPYC), summing to 18 min.", "r²SCAN single point, 5 runs: from 13 s (16 atoms, 324 k-points, cell with vacuum) to 3.8 min (64 atoms, 63 k-points, cell with vacuum) on 16 vCPUs, summing to 6.8 min.", "r²SCAN single point, 3 runs (8 atoms): from 32 s (2,592 k-points) to 39 s (2,772 k-points) on 4 vCPUs (AMD EPYC), summing to 1.8 min.", "Together these used 8.0 vCPU-hours.", "These runs were for 4 cuts of its faces together."]}}